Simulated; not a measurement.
{"material": "amorphous Si₅₃Li₂₉Al₁₈ oxide", "family": "silicate glasses and oxynitrides", "design": {"base": "Si", "second": "Al", "second_percent": 18, "third": "Li", "third_percent": 29, "fourth": null, "fourth_percent": 0, "nitrogen": 0}, "nominal_atomic_percent": {"Al": 7.27, "Li": 11.72, "O": 59.6, "Si": 21.41}, "method": "One cell of this glass, which learned potentials quenched from the melt and DFT then relaxed. One cell's values scatter about the glass's. Springs kept the hot anions from pairing. So fast a quench leaves more disorder than a real glass has, and the composition may really crystallise or unmix. VASP then calculated the cells in r²SCAN+rVV10 at one k-point, without spin. A cell counts as relaxed if no force is over 0.15 eV/Å. A learned potential proposes how the ions follow a strain or a field, and directions in which it slides are pinned. That can leave one cell's modulus a fifth too high. The moduli are Voigt's averages, an upper bound. Neighbours are counted within 1.32 times the cation's usual distance to its three nearest anions, and their means are over the cations. The mean bond length averages each kind of bond's median. The formation energy is from the elements' crystals and molecules, whose runs had their own cutoff and k-meshes, with no correction. The electrons' responses are plain r²SCAN's. The spectrum is of independent electrons on a finer mesh, with the empty bands raised by HSE06's shift. Tauc's line is fitted where α is 30,000 to 200,000 per cm, and no gap is given where it ends well below the cells' lowest transitions. The index is at 633 nm, from ε∞ in a finite field, with that spectrum's dispersion.", "check_against_measurements": {"summary": "Against measurements on dense films and bulk glasses of oxides and oxynitrides, this method's mean error, and its root-mean-square error in a change, were: density 1% low and 5% (45 cases); Young's modulus 18% low and 21% (29 cases); index 1% high and 3% (34 cases); dielectric constant κ 3% low and 37% (76 cases); Tauc gap 13% low and 23% (31 cases, and 1 with no value). Over amorphous materials of all sorts, they were 1% high and 2% for 50 bond lengths, and 1% high and 13% for 53 coordination numbers. No formation energy or thermal conductivity was compared.", "properties": {"density": {"bar": "met", "least_change_taken_as_resolved": "12%"}, "Young's modulus": {"bar": "missed, with an error in a change of 21% (23% among films), against a bar of 11% and 64% for predicting no change", "least_change_taken_as_resolved": "26%"}, "refractive index": {"bar": "missed, with an error in a change of 4.1% among films, against a bar of 3.5% and 19% for predicting no change", "least_change_taken_as_resolved": "7%"}, "dielectric constant κ": {"bar": "missed, with an error in a change of 37% (45% among films), against a bar of 15% and 90% for predicting no change", "least_change_taken_as_resolved": "57%"}, "Tauc gap": {"bar": "missed, with an error in a change of 23%, against a bar of 9% and 39% for predicting no change", "least_change_taken_as_resolved": "26%"}, "mean bond length": {"bar": "missed, with an error in a change of 2.7% among films, against a bar of 2% and 22% for predicting no change", "least_change_taken_as_resolved": "4%"}, "mean coordination number": {"bar": "missed, with an error in a change of 13% (15% among films), against a bar of 10% and 69% for predicting no change", "least_change_taken_as_resolved": "17%"}}}, "atoms_in_the_cell": {"Al": 7, "Li": 11, "O": 58, "Si": 21}, "density_g_per_cm3": 2.605, "youngs_modulus_gpa": 100.965, "mean_coordination": 4.077, "mean_bond_length_angstrom": 1.762, "formation_energy_ev_per_atom": -2.937, "bulk_modulus_gpa": 65.461, "shear_modulus_gpa": 40.615, "failures": [], "structure_from_the_learned_potential": {"cubic_cell_side_angstrom": 10.451, "positions_angstrom": {"Al": [[2.746, 5.581, 4.629], [3.783, 4.3, 7.621], [8.472, 5.704, 6.159], [2.038, 0.925, 4.161], [3.186, 8.41, 0.147], [6.292, 9.193, 2.752], [8.789, 4.3, 8.348]], "Li": [[4.166, 3.328, 0.257], [7.875, 6.309, 3.197], [8.137, 0.5, 1.401], [0.067, 0.539, 1.515], [1.704, 8.565, 3.115], [7.913, 8.9, 0.069], [5.71, 5.113, 5.611], [7.425, 3.437, 0.076], [9.365, 9.342, 2.996], [5.976, 0.803, 9.626], [2.664, 5.838, 1.63]], "O": [[9.401, 0.435, 7.903], [1.506, 0.782, 8.278], [3.326, 4.38, 9.328], [7.675, 8.493, 3.714], [4.096, 1.643, 2.093], [6.491, 8.164, 1.264], [6.179, 5.927, 10.131], [5.991, 3.211, 2.795], [8.309, 2.684, 8.889], [4.976, 0.625, 5.63], [1.012, 3.352, 8.939], [9.086, 4.611, 10.117], [9.162, 5.427, 4.551], [7.767, 0.308, 9.999], [6.998, 1.403, 7.026], [0.986, 6.992, 6.105], [0.132, 8.468, 4.014], [9.947, 3.281, 3.193], [5.26, 5.223, 7.588], [9.617, 5.619, 2.132], [3.193, 2.179, 4.61], [1.321, 5.142, 3.728], [1.592, 8.131, 0.862], [0.573, 9.45, 6.497], [3.392, 8.358, 8.878], [4.355, 4.92, 4.25], [9.62, 9.315, 1.059], [3.948, 2.683, 7.102], [4.097, 7.115, 0.903], [6.96, 6.573, 5.473], [5.925, 2.303, 0.366], [2.402, 1.827, 0.115], [0.382, 9.017, 9.121], [5.88, 7.682, 8.247], [5.012, 8.799, 3.799], [9.801, 7.033, 10.375], [4.161, 8.387, 6.328], [6.925, 9.328, 6.104], [1.141, 5.081, 0.534], [5.818, 3.041, 5.405], [5.294, 10.104, 8.033], [10.032, 5.055, 7.14], [0.475, 1.396, 4.751], [1.438, 5.958, 8.614], [9.248, 0.803, 2.776], [6.033, 5.8, 2.326], [3.862, 4.453, 1.685], [1.77, 0.598, 2.369], [6.436, 0.454, 2.287], [7.8, 5.858, 8.053], [7.905, 3.96, 6.609], [10.23, 1.401, 10.171], [2.47, 5.027, 6.446], [2.663, 9.782, 4.533], [2.971, 7.265, 4.241], [9.0, 7.742, 6.019], [8.308, 2.045, 4.86], [3.648, 9.994, 0.66]], "Si": [[7.305, 2.612, 5.952], [0.369, 10.105, 7.926], [3.736, 8.611, 4.749], [0.09, 8.236, 5.551], [6.254, 6.141, 8.496], [9.978, 5.572, 0.561], [5.666, 6.762, 1.024], [4.585, 8.601, 7.871], [4.4, 2.162, 5.641], [1.208, 1.822, 9.475], [1.768, 4.673, 9.546], [10.211, 4.837, 3.487], [5.687, 1.859, 1.897], [1.066, 5.74, 7.066], [9.629, 1.837, 3.914], [6.087, 0.119, 6.676], [4.987, 4.532, 2.781], [0.149, 8.43, 0.173], [7.528, 8.089, 5.285], [2.968, 0.824, 1.319], [8.822, 1.198, 9.216]]}}, "structure_relaxed_by_dft": {"cubic_cell_side_angstrom": 10.436, "positions_angstrom": {"Al": [[2.741, 5.566, 4.629], [3.786, 4.289, 7.615], [8.463, 5.706, 6.163], [2.033, 0.92, 4.167], [3.171, 8.389, 0.149], [6.291, 9.169, 2.743], [8.782, 4.296, 8.332]], "Li": [[4.16, 3.324, 0.254], [7.863, 6.302, 3.19], [8.148, 0.464, 1.376], [0.072, 0.564, 1.513], [1.702, 8.576, 3.059], [7.87, 8.869, 0.021], [5.707, 5.126, 5.61], [7.408, 3.462, 0.066], [9.344, 9.324, 2.986], [5.952, 0.808, 9.588], [2.642, 5.834, 1.674]], "O": [[9.397, 0.437, 7.867], [1.516, 0.795, 8.246], [3.329, 4.386, 9.321], [7.672, 8.479, 3.704], [4.099, 1.635, 2.098], [6.479, 8.144, 1.255], [6.163, 5.899, 10.123], [5.994, 3.203, 2.798], [8.301, 2.684, 8.869], [4.973, 0.623, 5.612], [1.017, 3.363, 8.931], [9.074, 4.604, 10.102], [9.154, 5.429, 4.56], [7.743, 0.295, 9.952], [6.978, 1.407, 7.036], [0.998, 6.968, 6.077], [0.141, 8.451, 3.991], [9.929, 3.274, 3.204], [5.258, 5.218, 7.578], [9.59, 5.609, 2.135], [3.18, 2.185, 4.607], [1.322, 5.134, 3.716], [1.577, 8.13, 0.871], [0.601, 9.425, 6.481], [3.371, 8.337, 8.866], [4.348, 4.904, 4.257], [9.585, 9.325, 1.045], [3.948, 2.668, 7.109], [4.079, 7.098, 0.908], [6.952, 6.57, 5.474], [5.916, 2.304, 0.361], [2.395, 1.821, 0.121], [0.392, 9.015, 9.106], [5.871, 7.68, 8.256], [5.021, 8.773, 3.799], [9.773, 7.033, 10.366], [4.157, 8.353, 6.316], [6.927, 9.323, 6.104], [1.139, 5.09, 0.544], [5.807, 3.039, 5.401], [5.265, 10.092, 8.018], [10.022, 5.056, 7.14], [0.47, 1.383, 4.764], [1.438, 5.975, 8.61], [9.228, 0.801, 2.78], [6.023, 5.789, 2.331], [3.851, 4.439, 1.692], [1.765, 0.598, 2.379], [6.436, 0.442, 2.278], [7.796, 5.859, 8.045], [7.899, 3.96, 6.607], [10.216, 1.393, 10.139], [2.476, 5.013, 6.446], [2.671, 9.769, 4.529], [2.97, 7.244, 4.218], [9.001, 7.735, 6.009], [8.29, 2.028, 4.869], [3.636, 9.97, 0.667]], "Si": [[7.291, 2.612, 5.956], [0.384, 10.095, 7.9], [3.734, 8.587, 4.737], [0.107, 8.218, 5.532], [6.249, 6.135, 8.49], [9.959, 5.569, 0.564], [5.649, 6.741, 1.025], [4.567, 8.584, 7.862], [4.39, 2.16, 5.636], [1.211, 1.829, 9.452], [1.774, 4.687, 9.54], [10.193, 4.832, 3.49], [5.69, 1.852, 1.897], [1.073, 5.732, 7.059], [9.611, 1.83, 3.926], [6.074, 0.121, 6.669], [4.982, 4.518, 2.788], [0.136, 8.432, 0.171], [7.526, 8.084, 5.279], [2.964, 0.822, 1.326], [8.804, 1.192, 9.181]]}}, "run_times": ["melt and quench on the learned potential PET-MAD-S 1.6 (with VASP's single points, to correct its pressure), 6 runs (97 to 103 atoms): 4,371 to 7,647 s each on 4 vCPUs (AMD EPYC).", "r²SCAN+rVV10 relaxation in VASP, 6 runs (97 to 103 atoms): 180 to 737 s each on 16 vCPUs (AMD EPYC, Intel Xeon).", "r²SCAN response to a field in VASP, 4 runs (97 to 103 atoms): 636 to 866 s each on 16 vCPUs (AMD EPYC, Intel Xeon).", "r²SCAN+rVV10 force constants in VASP, 4 runs (97 to 103 atoms): 374 to 464 s each on 16 vCPUs (AMD EPYC, Intel Xeon).", "r²SCAN+rVV10 elastic constants in VASP, 6 runs (97 to 103 atoms): 523 to 1,084 s each on 16 vCPUs (AMD EPYC, Intel Xeon).", "HSE06 levels in VASP, 4 runs (97 to 103 atoms): 87 to 138 s each on 16 vCPUs (AMD EPYC, Intel Xeon).", "r²SCAN optical spectrum in VASP, 4 runs (97 to 103 atoms): 236 to 906 s each on 16 vCPUs (AMD EPYC, Intel Xeon).", "r²SCAN response to a field in VASP (again, by damped steps, as the Born charges had missed their sum rule) (103 atoms): 1,334 s on 16 vCPUs (AMD EPYC)."]}